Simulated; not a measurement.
{"formula": "C13H10NO2P", "space_group": "C2", "property": "Bader charges", "method": {"name": "r²SCAN+rVV10, with Bader's analysis of the density", "program": "our DFT code", "known_error": "In our tests on over 100 crystals, our DFT code's and VASP's mean charges of an element differed by 0.01 e in the median, and by about 0.3 e at most, in perchlorates, where our DFT code's match a calculation with all the electrons."}, "notes": ["Sites are numbered by element in the order of the structure's list, and are given only where an element's atoms differ by 0.05 e or more.", "A Bader charge is not an oxidation state: in a salt it's usually smaller, and in an alloy it also counts how the atoms share the space.", "Our own script averages the atoms' charges, and gives any maximum of the density on a bond between two like atoms of a non-metal or metalloid to those atoms.", "The remaining notes are on the crystal's structure and ground state.", "In a crystal of molecules, the gap in r²SCAN+rVV10 was typically 35 to 45% narrower than by G₀W₀ in our tests."], "structure": {"cell": {"a": 16.283, "b": 8.394, "c": 8.261, "beta": 96.28}, "sites": [["C", "4c", 0.0054, 0, 0.2801], ["C", "4c", 0.0378, 0.2761, 0.7363], ["C", "4c", 0.0563, 0.1145, 0.7526], ["C", "4c", 0.0435, 0.3198, 0.3099], ["C", "4c", 0.0742, 0.4852, 0.3387], ["C", "4c", 0.0872, 0.0442, 0.3254], ["C", "4c", 0.1056, 0.205, 0.3383], ["C", "4c", 0.1216, 0.7049, 0.9136], ["C", "4c", 0.1586, 0.7591, 0.063], ["C", "4c", 0.1622, 0.7197, 0.7746], ["C", "4c", 0.2222, 0.3424, 0.0621], ["C", "4c", 0.2367, 0.8285, 0.0753], ["C", "4c", 0.2407, 0.7885, 0.787], ["H", "4c", 0.01, 0.8747, 0.7275], ["H", "4c", 0.0853, 0.3668, 0.7567], ["H", "4c", 0.0605, 0.6523, 0.9028], ["H", "4c", 0.1194, 0.077, 0.7885], ["H", "4c", 0.1345, 0.9542, 0.3524], ["H", "4c", 0.1262, 0.7471, 0.1701], ["H", "4c", 0.1323, 0.6802, 0.6577], ["H", "4c", 0.1612, 0.3959, 0.0527], ["H", "4c", 0.1901, 0.5885, 0.4064], ["H", "4c", 0.2352, 0.3699, 0.8073], ["P", "4c", 0.203, 0.3023, 0.3871], ["O", "4c", 0.0326, 0.6061, 0.3252], ["O", "4c", 0.2459, 0.7598, 0.4583], ["N", "4c", 0.1584, 0.4829, 0.3835]], "relaxed_in": "r²SCAN+rVV10", "starting_structure": "a measured one from the Crystallography Open Database"}, "values": {"mean_charges_e": {"C": -0.02, "H": 0.13, "P": 3.38, "O": -1.37, "N": -1.65}, "charges_of_unlike_sites_e": {"C1": -0.02, "C2": -0.02, "C3": -0.02, "C4": -0.04, "C5": 1.5, "C6": -0.01, "C7": -0.72, "C8": -0.04, "C9": -0.04, "C10": -0.04, "C11": -0.04, "C12": -0.02, "C13": -0.73, "H1": 0.1, "H2": 0.07, "H3": 0.08, "H4": 0.07, "H5": 0.09, "H6": 0.08, "H7": 0.09, "H8": 0.05, "H9": 0.54, "H10": 0.08, "O1": -1.22, "O2": -1.52}, "mean_basin_volumes_Å3": {"C": 11.5, "H": 6.1, "P": 4.7, "O": 19.4, "N": 15.7}}, "ground_state": {"method": "r²SCAN+rVV10", "program": "our DFT code", "energy_above_hull_meV_per_atom": 202, "magnetic_order": "none"}, "notes_on_the_results": {"notes": ["The basins leave out 4% of the cell, where the density is under 0.001 electrons per bohr³."]}, "run_times": {"this_property": ["Our DFT code, r²SCAN+rVV10 single point with Bader charges (54 atoms, 80 k-points): 42 s on 16 vCPUs (AMD EPYC)."]}}